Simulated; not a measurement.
{"formula": "CaCuO2", "space_group": "Cmcm", "property": "a calculation that gave no result", "of": {"calculation": "magnetocrystalline anisotropy", "settings": {"functional": "r2SCAN", "self-consistent": false}}, "method": {"name": "magnetocrystalline anisotropy, for the crystal as relaxed in r²SCAN+U (U = 3 eV on Cu)", "program": "dft"}, "notes": ["The remaining notes are on the crystal's structure and ground state.", "In our tests on ten oxides and oxychlorides of divalent Cu, the gap in r²SCAN with a U missed measured ones by 0.4 eV on average, and was from 1.0 too narrow to 0.4 too wide.", "r²SCAN+U can choose the wrong magnetic order, or give one to a crystal that really has none."], "caution": "The crystal's structure or ground state is in some doubt; see the notes after the results.", "structure": {"cell": {"a": 3.296, "b": 15.853, "c": 3.825}, "sites": [["Ca", "4c", 0, 0.1722, 0.25], ["Cu", "4c", 0, 0.4376, 0.25], ["O", "4c", 0, 0.3166, 0.25], ["O", "4c", 0, 0.5595, 0.25]], "relaxed_in": "r²SCAN+U (U = 3 eV on Cu)", "starting_structure": "a calculated one from the Alexandria database"}, "ground_state": {"method": "r²SCAN+U", "program": "dft", "energy_above_hull_meV_per_atom": 18, "magnetic_order": "antiferromagnetic"}, "notes_on_the_results": {"notes": ["The anisotropy is not settled, since second variation couldn't be solved, and self-consistent runs alone aren't made for an order of so low a symmetry. The finest k-mesh has 60 points, with a smearing of 0.05 eV.", "The remaining notes are on the crystal's structure and ground state.", "Another structure of this formula, one from the Materials Project in space group P4/mmm, lies 5 meV per atom below the crystal."]}, "run_times": {"this_calculation": ["r²SCAN single point with force-theorem magnetic anisotropy, stopped by an error (16 atoms, 60 k-points, spin-polarised): 20 s on 16 vCPUs (AMD EPYC).", "r²SCAN single point (16 atoms, 60 k-points, spin-polarised): 13 s on 16 vCPUs (AMD EPYC).", "pymatgen, Ewald sums of magnetic dipoles: 1 s on 4 vCPUs (AMD EPYC).", "Together these used 8.9 vCPU-minutes."]}}